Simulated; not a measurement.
{"formula": "CaMn4O8", "space_group": "P-1", "property": "band gap", "method": {"name": "HSE06, without phonons or spin–orbit coupling", "program": "dft", "known_error": "In our tests on 44 magnetic insulators of 3d metals, HSE06 missed the measured gap, mostly an edge of absorption, by 0.7 eV on average, and was usually too wide."}, "notes": ["Coordinates of k are in the reciprocal axes of the conventional cell.", "The remaining notes are on the crystal's structure and ground state.", "r²SCAN+U can choose the wrong magnetic order, or give one to a crystal that really has none."], "values": {"band_gap_eV": 2.28, "gap_type": "indirect", "valence_top_at": "zone-boundary point k = (0.5, 0, 0.5)", "conduction_bottom_at": "zone-boundary point k = (0.5, 0.5, 0)", "least_direct_gap_eV": 2.46, "least_direct_gap_at": "zone-boundary point k = (0.5, 0, 0.5)", "sizes_of_the_largest_moments_within_atomic_spheres_μB": {"Mn": 3.29}}, "structure": {"cell": {"a": 5.714, "b": 5.831, "c": 5.835, "alpha": 89.64, "beta": 62.7, "gamma": 74.29}, "sites": [["Ca", "1a", 0, 0, 0], ["Mn", "2i", 0.0009, 0.4982, 0.746], ["Mn", "2i", 0.491, 0.5233, 0.2549], ["O", "2i", 0.2131, 0.3151, 0.9058], ["O", "2i", 0.2199, 0.3333, 0.399], ["O", "2i", 0.2454, 0.6897, 0.1365], ["O", "2i", 0.2523, 0.6807, 0.6515]], "relaxed_in": "r²SCAN+U (U = 1.7 eV on Mn)", "starting_structure": "a calculated one from the Materials Project"}, "ground_state": {"method": "r²SCAN+U", "program": "dft", "energy_above_hull_meV_per_atom": 43, "band_gap_eV": 1.11, "magnetic_order": "antiferromagnetic"}, "run_times": {"this_property": ["HSE06 single point with band energies (13 atoms, 48 k-points, bands at 5 k-points, spin-polarised): 55 s on 16 vCPUs (AMD EPYC)."]}}